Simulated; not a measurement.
{"formula": "RhPt6In", "space_group": "C2/m", "property": "plasma frequency and Fermi velocity", "method": {"name": "r²SCAN", "program": "The DFT code and BoltzTraP2 26.3.1", "known_error": "In our tests on 28 metals, its plasma frequencies missed the measured ones by 13% in the median and were mostly too high, most of all in the magnets Fe and FeSn, at 1.7 and 2.6 times the measured."}, "notes": ["The sums over the Fermi surface are at 300 K, without spin–orbit coupling. The plasma frequency is Drude's, unscreened. All electrons are taken to have one mean free path λ, which isn't calculated. Correlations that make electrons heavier are left out.", "These are the figures of the magnetic order that is given, and can change much with that order.", "The remaining notes are on the crystal's structure and ground state.", "The magnetic orders were compared without spin–orbit coupling, which is strong on Rh, and can change which is lowest.", "r²SCAN can give a metal moments that are too large, or that the real one lacks, and can choose the wrong order."], "caution": "Some of these results are doubtful; see the notes after them.", "values": {"plasma_frequency_eV": 3.89, "rms_fermi_velocity_1e5_m_per_s": 2.94, "resistivity_times_mean_free_path_1e-16_ohm_m2": 11.1, "lowest_plasma_frequency_eV": 3.48, "highest_plasma_frequency_eV": 4.18, "resistivity_times_mean_free_path_along_best_axis_1e-16_ohm_m2": 9.74, "resistivity_times_mean_free_path_along_worst_axis_1e-16_ohm_m2": 13.6, "spin_polarisation_of_current_percent": 18}, "structure": {"cell": {"a": 8.881, "b": 3.963, "c": 7.932, "beta": 116.49}, "sites": [["Rh", "2a", 0, 0, 0], ["Pt", "4i", 0.2476, 0, 0.3696], ["Pt", "4i", 0.2493, 0, 0.8777], ["Pt", "4i", 0.4989, 0, 0.757], ["In", "2c", 0, 0, 0.5]], "relaxed_in": "r²SCAN", "starting_structure": "a calculated one from the Alexandria database"}, "ground_state": {"method": "r²SCAN", "program": "dft", "energy_above_hull_meV_per_atom": 49, "magnetic_order": "ferromagnetic"}, "notes_on_the_results": {"notes": ["The plasma frequency is 4.18 eV along b, 3.98 at 12° from the normal to the bc plane and 3.48 at 12° from c, with a root mean square of 3.89.", "The resistivity times λ is 9.74 × 10⁻¹⁶ Ω m² along b, 10.7 at 9° from the normal to the bc plane and 13.6 at 9° from c, with a harmonic mean of 11.1.", "The mean plasma frequency is 2.99 eV for the majority spin and 2.49 eV for the minority spin, which add in squares. In these sums the two spins have 0.45 and 0.60 states per eV and atom, with root-mean-square velocities of 3.47 and 2.47 × 10⁵ m/s. With one relaxation time, the current's spin polarisation is 18%, in favour of the majority spin.", "A check of the slopes at some points suggests that the interpolation makes the plasma frequency about 3% too low."]}, "run_times": {"this_property": ["r²SCAN single point with band energies, 35 runs (8 atoms, 1,296 k-points, spin-polarised): from 28 s (bands at 532 k-points) to 61 s (bands at 574 k-points) on 16 vCPUs (AMD EPYC), summing to 26 min.", "BoltzTraP2, band interpolation and Boltzmann transport, 3 runs (8 atoms, 17 bands): from 10 s (163 irreducible k-points) to 18 s (1,363 irreducible k-points) on 4 vCPUs (AMD EPYC), summing to 40 s.", "BoltzTraP2, band interpolation and Boltzmann transport, 2 runs (8 atoms, 17 bands): 51 s (3,727 irreducible k-points) and 6.1 min (10,918 irreducible k-points) on 32 vCPUs (AMD EPYC).", "Together these used 11 vCPU-hours."]}}